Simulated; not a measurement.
{"formula": "Ta4WMn", "space_group": "P4/mmm", "property": "surface energy and work function", "of": {"face": "(0 0 1)", "termination": "half a plane of Mn, with Ta at 1.48 Å beneath it as cut"}, "method": {"name": "r²SCAN on a slab", "program": "dft", "known_error": "In our r²SCAN tests, work functions were 0.2 eV too low on average and up to 0.7 (37 faces of 16 crystals), and five elements' mean surface energies within 21% of measurement; compounds' are untested."}, "notes": ["The slab has no spin, so any moment that Mn would take up at the face is left out.", "The surface stress is rough: in our test on one face of a metal, it went from 0.8 to 1.9 N/m with the mesh and the thickness.", "The cut leaves half of one plane on each side, and a face that ends in a whole plane can have very different values.", "The cut breaks 49.9 Ta–Mn (2.69 to 3.29 Å) and 10.0 Ta–Ta (2.97 Å) bonds per nm², for the two new faces together.", "The slab is bare and stoichiometric. A learned potential (PET-OMat) chose its cut and starting positions, from which r²SCAN relaxed it. A reconstruction may have been missed, and no other thickness was tried.", "The values leave out spin–orbit coupling."], "structure": {"cell": {"a": 3.166, "c": 9.799}, "sites": [["Ta", "2g", 0, 0, 0.3485], ["Ta", "2h", 0.5, 0.5, 0.1645], ["W", "1a", 0, 0, 0], ["Mn", "1d", 0.5, 0.5, 0.5]], "relaxed_in": "r²SCAN", "starting_structure": "a calculated one from the Alexandria database", "slab": {"atoms": 24, "thickness_A": 19.6, "surface_cell": {"a": 3.17, "b": 6.33, "gamma": 90.0}}}, "values": {"surface_energy_J_per_m2": 3.27, "work_function_eV": 3.99, "tensile_surface_stress_averaged_over_directions_N_per_m": 0.5, "outer_atoms_move_out_from_slab_middle_A": {"Mn": -0.34}}, "ground_state": {"method": "r²SCAN", "program": "dft", "energy_above_hull_meV_per_atom": 29, "magnetic_order": "none"}, "notes_on_the_results": {"notes": ["Another cut of this face gives 3.16 J/m², as the mean of its two sides."]}, "run_times": {"this_property": ["The learned potential PET-OMat, first guess at the structure, which DFT may not use (6 atoms): 7 s on 4 vCPUs (Intel Xeon).", "The learned potential PET-OMat, screening and relaxations of candidate slabs, 3 runs (at most 112 atoms): from 24 s (1 face) to 3.2 min (14 faces) on 16 vCPUs, summing to 4.8 min.", "r²SCAN relaxation in a fixed cell, 6 runs (cell with vacuum): from 13 s (12 atoms, 144 k-points, 4 steps) to 8.1 min (60 atoms, 24 k-points, 7 steps) on 16 vCPUs, summing to 16 min.", "r²SCAN single point, 7 runs: from 32 s (12 atoms, 1,134 k-points) to 3.8 min (60 atoms, 54 k-points, cell with vacuum) on 16 vCPUs (Intel Xeon), summing to 10 min.", "r²SCAN single point, 4 runs: from 18 s to 56 s (both of those: 6 atoms, 2,268 k-points) on 4 vCPUs, summing to 2.5 min.", "Together these used 8.4 vCPU-hours.", "These runs were for 6 cuts of its faces together."]}}